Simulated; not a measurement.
{"formula": "MgNi9In2", "space_group": "R-3m", "property": "relaxed structure and formation energy", "method": {"name": "r²SCAN", "program": "dft", "known_error": "On magnetic metals in our tests, it missed measured formation enthalpies by 0.08 eV per atom and volumes by 2% on average. Its competing phases and elements may have used any of our builds. Put on one zero, their energies agreed within 0.13 meV per atom in nine of ten, but about one magnetic run in fifty ended in another state."}, "notes": ["A learned potential took the relaxation's first steps, and DFT finished it. No distortion of lower symmetry was looked for, except any that an order of spins or orbitals brings, so the crystal may be unstable against one.", "The hull is built from a list of measured and predicted phases of these elements, in the same method. Most of those were relaxed by a learned potential and then loosely by DFT, which in a few left the potential's cell as it was.", "In our tests the cohesive energies of 22 transition metals missed by 0.4 eV per atom on average, and a compound carries its elements' errors in proportion.", "The states at the Fermi level are averaged over about 0.1 eV.", "A label such as Ni1 counts that element's sites, in the structure's order.", "The formation energy is relative to hcp Mg, ferromagnetic fcc Ni and tetragonal In.", "Our list of phases has no other structure of this formula, so none was compared.", "r²SCAN can give a metal moments that are too large, or that the real one lacks, and can choose the wrong order."], "values": {"formation_energy_eV_per_atom": -0.025, "energy_above_hull_meV_per_atom": 91, "cohesive_energy_eV_per_atom": 4.06, "band_gap_eV": 0.0, "states_at_fermi_level_per_eV_per_atom": 0.74, "unenhanced_sommerfeld_coefficient_mJ_per_K2_per_mol_of_atoms": 1.75, "density_g_per_cm3": 8.35, "volume_Å3_per_atom": 12.96, "magnetic_order": "ferromagnetic", "kind_of_order_is_decided_in_this_method": true, "net_moment_μB_per_formula_unit": 3.8, "dimensions_of_bonding": 3, "is_polar": false, "nearest_neighbours_Å": {"Ni–Ni": 2.37, "Ni–In": 2.73, "Mg–Ni": 2.76}, "neighbours": {"Mg": "18 Ni (6 at 2.76 and 12 at 3.08 Å) and 2 In at 3.27 Å", "Ni1": "6 Ni at 2.42 Å and 6 In at 2.84 Å [icosahedron]", "Ni2": "9 Ni (3 at 2.38, 3 at 2.39 and 3 at 2.76 Å) and 3 Mg at 2.76 Å", "Ni3": "7 Ni at 2.37 to 2.42 Å, 3 In (2 at 2.73 and 1 at 2.98 Å) and 2 Mg at 3.08 Å [distorted icosahedron]", "In": "12 Ni (6 at 2.73, 3 at 2.84 and 3 at 2.98 Å), 3 In at 3.06 Å and 1 Mg at 3.27 Å"}, "lowest_mixture_of_other_formulas": [{"formula": "Ni", "share_of_atoms": 0.417}, {"formula": "NiIn", "space_group": "P6/mmm", "share_of_atoms": 0.333, "formation_energy_eV_per_atom": -0.222, "structure_is_from": "the Materials Project"}, {"formula": "MgNi2", "space_group": "P6_3/mmc", "share_of_atoms": 0.25, "formation_energy_eV_per_atom": -0.167, "structure_is_from": "the Materials Project"}], "energy_above_that_mixture_meV_per_atom": 91}, "structure": {"cell": {"a": 4.779, "c": 23.586}, "sites": [["Mg", "3a", 0, 0, 0], ["Ni", "3b", 0, 0, 0.5], ["Ni", "6c", 0, 0, 0.3339], ["Ni", "18h", 0.1654, 0.8346, 0.2507], ["In", "6c", 0, 0, 0.1385]], "relaxed_in": "r²SCAN", "before_relaxation": {"source": "a calculated one from the Alexandria database", "space_group": "R-3m", "cell": {"a": 4.829, "c": 23.921}, "sites": [["Mg", "3a", 0, 0, 0], ["Ni", "3b", 0, 0, 0.5], ["Ni", "6c", 0, 0, 0.3337], ["Ni", "18h", 0.1655, 0.8345, 0.2505], ["In", "6c", 0, 0, 0.1378]]}}, "run_times": {"relaxation_and_ground_state": ["The learned potential PET-OMat, first guess at the structure, which DFT may not use (12 atoms): 8 s on 4 vCPUs (Intel Xeon).", "r²SCAN single point, 9 runs (12 atoms): from 17 s (256 k-points, light settings) to 85 s (256 k-points, spin-polarised, light settings) on 4 vCPUs (Intel Xeon), summing to 6.4 min.", "r²SCAN single point, 9 runs (spin-polarised): from 9 s (24 atoms, 128 k-points, light settings) to 44 s (24 atoms, 392 k-points) on 16 vCPUs, summing to 3.5 min.", "r²SCAN relaxation, 4 runs (spin-polarised): from 14 s (24 atoms, 128 k-points, 5 steps) to 93 s (24 atoms, 392 k-points, 4 steps) on 16 vCPUs, summing to 2.8 min.", "r²SCAN single point (24 atoms, 392 k-points, spin-polarised): 1.8 min on 16 vCPUs (AMD EPYC).", "r²SCAN single point with band energies (12 atoms, 784 k-points, bands at 154 k-points, spin-polarised): 20 s on 16 vCPUs (AMD EPYC).", "Together these used 2.7 vCPU-hours."]}}